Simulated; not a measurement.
{"formula": "KMn(CO3)(PO4)", "space_group": "P2_1", "property": "relaxed structure and formation energy", "method": {"name": "r²SCAN+U (U = 1.7 eV on Mn)", "program": "dft", "known_error": "On oxides and halides with a U in our tests, it missed measured formation enthalpies by 0.03 eV per atom and volumes by 1% on average. Its competing phases and elements may have used any of our builds. Put on one zero, their energies agreed within 0.13 meV per atom in nine of ten, but about one magnetic run in fifty ended in another state."}, "notes": ["A learned potential took the relaxation's first steps, and DFT finished it. No distortion of lower symmetry was looked for, except any that an order of spins or orbitals brings, so the crystal may be unstable against one.", "The hull is built from a list of measured and predicted phases of these elements, in the same method. Most of those were relaxed by a learned potential and then loosely by DFT, which in a few left the potential's cell as it was.", "The energies of the metals with a U, and of O₂, F₂ and Cl₂, each have a shift that is fitted to measured formation enthalpies.", "A label such as O1 counts that element's sites, in the structure's order.", "The formation energy is relative to bcc K, Mn's fitted energy, graphite, black P (measured enthalpies usually start from red P or else from white P, which lies higher) and O₂'s fitted energy.", "Its gap is called direct or indirect in the zone of the magnetic cell, which is twice as large as the crystal's primitive cell and folds its bands.", "In our tests on oxides, the gap in r²SCAN with a U missed measured ones by 0.5 eV on average, and was about as often too wide as too narrow.", "r²SCAN+U can choose the wrong magnetic order, or give one to a crystal that really has none."], "values": {"formation_energy_eV_per_atom": -2.078, "energy_above_hull_meV_per_atom": 0, "band_gap_eV": 2.27, "gap_is_direct": true, "least_direct_gap_eV": 2.27, "density_g_per_cm3": 2.92, "volume_Å3_per_atom": 12.88, "magnetic_order": "antiferromagnetic", "kind_of_order_is_decided_in_this_method": true, "net_moment_μB_per_formula_unit": 0.0, "dimensions_of_bonding": 3, "is_polar": true, "nearest_neighbours_Å": {"C–O": 1.22, "P–O": 1.52, "Mn–O": 1.87, "K–O": 2.79}, "neighbours": {"K": "12 O at 2.79 to 3.59 Å [1 more O at 3.74 Å]", "Mn": "6 O at 1.87 to 1.94 Å [MnO₆ octahedron, angles 68 to 103°]", "C": "3 O (1 at 1.22 and 2 at 1.32 Å)", "P": "4 O (1 at 1.52 and 3 at 1.54 Å)", "O1": "1 P at 1.52 Å and 1 Mn at 1.89 Å (P–O–Mn 146°)", "O2": "1 C at 1.32 Å, 1 Mn at 1.94 Å (C–O–Mn 91°) and 3 K (1 at 3.13, 1 at 3.20 and 1 at 3.59 Å)", "O3, O4 and O6": "1 P at 1.54 Å, 1 Mn at 1.87 to 1.91 Å (P–O–Mn 133 to 138°) and 1 K at 2.80 to 3.06 Å", "O5": "1 C at 1.32 Å, 1 Mn at 1.91 Å (C–O–Mn 92°) and 2 K at 3.21 and 3.59 Å", "O7": "1 C at 1.22 Å and 2 K at 2.79 and 2.85 Å"}, "shortest_distances_of_other_pairs_Å": {"K–C": 3.34, "K–P": 3.48, "K–Mn": 3.91}, "lowest_mixture_of_other_formulas": [{"formula": "K2Mn(PO4)2", "space_group": "P-3", "share_of_atoms": 0.517, "formation_energy_eV_per_atom": -2.38, "structure_is_from": "OQMD"}, {"formula": "CO2", "space_group": "Pa-3", "share_of_atoms": 0.273, "formation_energy_eV_per_atom": -1.463, "structure_is_from": "Alexandria"}, {"formula": "KMn8O16", "space_group": "P-1", "share_of_atoms": 0.142, "formation_energy_eV_per_atom": -1.922, "structure_is_from": "the Materials Project"}, {"formula": "KMnP2O7", "space_group": "P2_1/c", "share_of_atoms": 0.062, "formation_energy_eV_per_atom": -2.454, "structure_is_by_analogy": true}, {"formula": "O2", "share_of_atoms": 0.006}], "energy_above_that_mixture_meV_per_atom": -22}, "structure": {"cell": {"a": 4.973, "b": 6.112, "c": 9.445, "beta": 99.17}, "sites": [["K", "2a", 0.0991, 0, 0.1689], ["Mn", "2a", 0.273, 0.9664, 0.6553], ["C", "2a", 0.4625, 0.9663, 0.9007], ["P", "2a", 0.3048, 0.4654, 0.563], ["O", "2a", 0.0996, 0.4647, 0.4259], ["O", "2a", 0.1994, 0.9648, 0.851], ["O", "2a", 0.2703, 0.2727, 0.6632], ["O", "2a", 0.2719, 0.6595, 0.6625], ["O", "2a", 0.3993, 0.4652, 0.2072], ["O", "2a", 0.4055, 0.9661, 0.4763], ["O", "2a", 0.4372, 0.4682, 0.9724]], "relaxed_in": "r²SCAN+U (U = 1.7 eV on Mn)", "before_relaxation": {"source": "a calculated one from the Alexandria database", "space_group": "P2_1", "cell": {"a": 5.064, "b": 6.209, "c": 9.705, "beta": 99.08}, "sites": [["K", "2a", 0.0908, 0, 0.1701], ["Mn", "2a", 0.2728, 0.9847, 0.6519], ["C", "2a", 0.4573, 0.9845, 0.898], ["P", "2a", 0.3039, 0.4843, 0.5623], ["O", "2a", 0.1024, 0.4839, 0.4274], ["O", "2a", 0.1979, 0.9839, 0.8488], ["O", "2a", 0.269, 0.2929, 0.6612], ["O", "2a", 0.2695, 0.6763, 0.6609], ["O", "2a", 0.4017, 0.484, 0.2061], ["O", "2a", 0.4084, 0.9845, 0.475], ["O", "2a", 0.4457, 0.4855, 0.9765]]}}, "notes_on_the_results": {"notes": ["Through its 6 O, Mn shares an edge with 1 C, and corners with 4 P. Through its 3 O, C shares an edge with 1 Mn. Through its 4 O, P shares corners with 4 Mn. That count leaves out K.", "Occupations of the d shells' natural orbitals, out of 1 for each spin, with U = 1.7 eV on Mn: Mn, majority 0.99 × 3, 0.55, 0.45 and minority 0.31, 0.29, 0.13, 0.11, 0.08."]}, "run_times": {"relaxation_and_ground_state": ["The learned potential PET-OMat, first guess at the structure, which DFT may not use (22 atoms): 12 s on 4 vCPUs (AMD EPYC).", "r²SCAN+U single point, 5 runs (22 atoms): from 15 s (24 k-points, light settings) to 45 s (36 k-points, spin-polarised) on 4 vCPUs (Intel Xeon), summing to 2.1 min.", "r²SCAN+U single point, 12 runs (spin-polarised): from 9 s (22 atoms, 24 k-points, light settings) to 76 s (44 atoms, 72 k-points) on 16 vCPUs (Intel Xeon), summing to 4.6 min.", "r²SCAN+U relaxation (22 atoms, 36 k-points, spin-polarised, 12 steps): 52 s on 16 vCPUs (Intel Xeon).", "r²SCAN+U single point with band energies, 3 runs (44 atoms, 72 k-points, spin-polarised): from 2.8 min (bands at 51 k-points) to 4.5 min (bands at 104 k-points) on 16 vCPUs (Intel Xeon), summing to 12 min.", "Together these used 4.7 vCPU-hours."]}}